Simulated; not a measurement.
{"step": "CN* → C* + N*", "face": "β-Mo₂N(001)", "about": "Part of a network of reactions for the thermal atomic layer deposition of Mo2N on itself. The slab was cut from the crystal at rev-vdW-DF2's lattice (a = 4.244, c = 7.987 Å), and is 10.3 Å thick, with its lowest 67% of atoms held and Mo and N outermost. In rev-vdW-DF2 it had the lowest surface energy of 12 endings with the film's own formula, of 8 low-index faces that aren't polar, each in its smallest cell. In rev-vdW-DF2's tests of this slab with Cl, CO and an adatom, a finer k-mesh than the energies' moved an energy of adsorption by up to 0.03 eV (1.3%), a wider cell (where the site was the same) by 0.01 eV (0.4%), and more held layers by 0.01 eV (0.6%), where the percentages are of those energies' mean size. In rev-vdW-DF2 3.5% of the bulk crystal's phonon modes are imaginary, down to 125i cm⁻¹, so it may distort, though this slab didn't. By that functional's static energies this ending would take up more N wherever the film is stable, so a lone fragment here binds to a face that would probably be partly covered. Vibrations are taken on a rigid slab, so by the reduced mass the stretch of a bond to one of its N, other than H's, can be a quarter or more too low. The film is taken to be this form of the crystal, though it may grow in another, or be amorphous.", "method": "Plane-wave PAW DFT in our DFT code. rev-vdW-DF2 made the structures and vibrations, from starts that learned potentials proposed, and r²SCAN+rVV10, optB88-vdW and RPBE are single points on those structures. optB88-vdW is close kin to rev-vdW-DF2, so their agreement shows little, and RPBE has no dispersion, so it binds large fragments too weakly. A star marks what is adsorbed. Each fragment is alone in its cell on a clean face, where a film that grows is crowded and rough. Energies are electronic, with no zero-point energy unless they say so. The slab is Mo72N36, with its lowest 72 atoms held, in a cell of 1.08 nm² by 25 Å, with a dipole correction. Its k-mesh is 2×2 shifted for structures and 3×3 shifted for energies, which are extrapolated from a Gaussian smearing of 0.2 eV. Each energy had a search for lower electronic states. rev-vdW-DF2's also tested for a magnet, and the other methods have spin only where it found one. Wavenumbers are with the slab held still, so by the reduced mass the stretch of a bond to one of its atoms is too low, by up to about half where that atom is much the lighter. Reactants and products are each at their lowest found, and apart, from runs that aren't among those timed here. Atoms count as bonded within 1.22 times the sum of their covalent radii plus 0.1 Å, and hollows of different stacking aren't told apart.", "search": "The learned potential PET-MAD began 18 scans and 40 guesses with the bonds half made, and refined the lowest, which it also tried at 24 other places. Another learned potential climbed from 32 copies of the lowest tops. DFT tried 2 of the lowest paths, and a lower one may exist. Moves between sites and conformers are taken to be faster than the step. One calculator jumped between all these structures, which is the likely cause of any warning on its trajectory's energy.", "known_errors": ["Against 15 barriers of small molecules on Ru, Rh, Ir and NiAl, derived from measurements (three are those of functionals that match molecular beams, one of them RPBE), the mean absolute error was 0.41 eV (46% of the mean size) in rev-vdW-DF2, 0.50 (55%) in r²SCAN+rVV10, 0.35 (39%) in optB88-vdW and 0.16 (18%) in RPBE. On average rev-vdW-DF2 put the 7 from the gas 0.56 eV (77%) too low, the 5 splittings on the surface 0.29 eV (31%) too low and the 3 recombinations 0.28 eV (22%) too high. In rev-vdW-DF2, 29 differences between them of over 0.2 eV (0.87 on average) were 58% off, and 86% had the right sign. So rev-vdW-DF2 missed our pass mark (0.2 eV and 25%, with differences under 50% off and 85% right in sign). RPBE met it. Trends between faces are barely tested. No measured case had a halogen, a precursor or a large ligand, or was on Mo or a silicide.", "A random 162 steps were searched again on PET-MAD alone, about three times as hard and from another seed. In rev-vdW-DF2 its top was over 0.1 eV lower (about 14% of a typical barrier) in 24, and that much higher in 11. Only 10 of the lower ones were converged saddles that lead to the products, and those were at most 0.5 eV lower.", "As a test of the program alone, VASP made r²SCAN+rVV10 single points on the same structures for 1099 steps of smaller fragments without spin. Its barriers differed from our DFT code's by a mean 0.004 eV (0.6% of their mean size), and by at most 0.03."], "outcome": "The top is a saddle that was converged on DFT's forces, with a negative curvature along its mode. DFT relaxations from its two sides gave the structures before and after it. Those could stop at 0.05 eV/Å, so either may be a shelf and no true minimum.", "top_above_the_reactants_eV": {"rev-vdW-DF2": 1.95, "r²SCAN+rVV10": 2.0, "optB88-vdW": 1.92, "RPBE": 1.89, "range": "0.11 eV, 6% of their mean size (0.08 eV without RPBE)"}, "reaction_energy_eV": {"rev-vdW-DF2": -0.98, "r²SCAN+rVV10": -0.88, "optB88-vdW": -0.94, "RPBE": -0.84, "range": "0.14 eV, 15% of their mean size (0.10 eV without RPBE)", "signs": "agree"}, "rates": {"about": "By transition-state theory, at kT/h over the highest in free energy of the top and the two sides, with no tunnelling, diffusion or count of equivalent paths. Where two fragments meet, a constant is per site, and is to be multiplied by both coverages. The adsorbate's atoms vibrate harmonically on a rigid slab, with imaginary modes and those under 50 cm⁻¹ raised to that, which understates the entropy of what is loosely bound.", "°C": [200, 300, 400], "forward": {"rev-vdW-DF2_zero_point_change_to_the_top_eV": -0.05, "rev-vdW-DF2_prefactor_over_the_top_at_300_°C_per_s": "8.6e+12", "log10_rate_constant_per_s": {"rev-vdW-DF2": [-7.3, -3.8, -1.3], "r²SCAN+rVV10": [-7.9, -4.2, -1.6], "optB88-vdW": [-7.0, -3.5, -1.0], "RPBE": [-6.7, -3.2, -0.8], "range": [1.2, 1.0, 0.8], "range_without_RPBE": [0.9, 0.7, 0.6]}}, "backward": {"rev-vdW-DF2_zero_point_change_to_the_top_eV": -0.02, "rev-vdW-DF2_prefactor_over_the_top_at_300_°C_per_s": "1.0e+13", "log10_rate_constant_per_s": {"rev-vdW-DF2": [-18.0, -12.6, -8.7], "r²SCAN+rVV10": [-17.5, -12.2, -8.4], "optB88-vdW": [-17.3, -12.0, -8.3], "RPBE": [-15.9, -10.8, -7.3], "range": [2.1, 1.8, 1.4], "range_without_RPBE": [0.7, 0.6, 0.4]}}}, "in_rev-vdW-DF2": {"apart": {"CN*": "C to 4 Mo; N to 2 Mo", "C*": "C to 5 Mo", "N*": "N to 4 Mo"}, "along_the_path": {"before": {"eV_against_the_top_on_the_structures_mesh": -1.95, "parting_C1–N2_Å": 1.29, "bonded": "C to 4 Mo; N to 2 Mo"}, "top": {"eV_against_the_top_on_the_structures_mesh": 0.0, "parting_C1–N2_Å": 1.86, "bonded": "C to 5 Mo; N to 1 Mo"}, "after": {"eV_against_the_top_on_the_structures_mesh": -1.88, "parting_C1–N2_Å": 3.24, "bonded": "C to 5 Mo; N to 1 Mo"}}, "at_the_top": {"bonds_to_the_slab_Å": {"C1–Mo(s)": [2.09, 2.1, 2.15, 2.15, 2.48], "N2–Mo(s)": [1.76]}, "own_bonds_Å": {"C1–N2": 1.86}, "bader_charge_e": -1.7, "bader_charges_e": {"C1": -0.97, "N2": -0.73}, "work_function_eV": {"clean": 4.15, "with_it": 4.56}, "d_band_centre_of_the_bonded_atoms_when_clean_eV": -0.33, "largest_move_of_a_slab_atom_Å": 0.37, "wavenumbers_cm-1": "488i 192 248 450 611 801", "structure_Å": "C1 0.00 0.00 0.33; N2 -0.92 0.88 1.68; Mo(s) 0.01 -0.01 -2.15; Mo(s) 1.47 1.45 -0.28; Mo(s) -1.46 -1.46 -0.28; Mo(s) 1.41 -1.44 -0.26; Mo(s) -1.47 1.47 0.10"}}, "run_times": ["a search for a fragment's poses with the learned potential PET-MAD (110 atoms): 206 s on 16 vCPUs (AMD EPYC).", "a search for a step's saddles with the learned potential PET-MAD (110 atoms): 658 s on 16 vCPUs (AMD EPYC).", "rev-vdW-DF2 search for a saddle and its ends in our DFT code, with the learned potential PET-MAD choosing the steps, 2 runs (110 atoms): 714 to 1,585 s each on 16 vCPUs (AMD EPYC, Intel Xeon).", "rev-vdW-DF2 relaxation of a slab in our DFT code (108 atoms): 56 s on 16 vCPUs (AMD EPYC).", "rev-vdW-DF2 single point on a slab in our DFT code, with a search for lower electronic states, 3 runs (108 to 110 atoms): 35 to 1,275 s each on 16 vCPUs (AMD EPYC, Intel Xeon).", "r²SCAN+rVV10 single point on a slab in our DFT code, with a search for lower electronic states, 2 runs (108 to 110 atoms): 332 to 447 s each on 16 vCPUs (Intel Xeon).", "optB88-vdW single point on a slab in our DFT code, with a search for lower electronic states, 2 runs (108 to 110 atoms): 203 to 247 s each on 16 vCPUs (Intel Xeon).", "RPBE single point on a slab in our DFT code, with a search for lower electronic states, 2 runs (108 to 110 atoms): 48 to 180 s each on 16 vCPUs (AMD EPYC, Intel Xeon).", "searches for saddles and their ends with a learned potential, and not DFT (110 atoms): 32 s on one shared H100.", "rev-vdW-DF2 force constants of an adsorbate by finite differences in our DFT code (110 atoms): 473 s on 16 vCPUs (Intel Xeon)."]}